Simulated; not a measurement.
{"property": "capture of carriers at a defect's level", "host": "α-quartz SiO₂", "formula": "SiO2", "space_group": "P3_221", "defect": "Re on a site of Si", "symbol": "Re_Si", "level": "(-1/-2)", "method": "Every value is calculated by DFT, and not measured, in our plane-wave PAW DFT code. Each is under its method's name: the screened hybrid HSE06; DD-r²SCAN, which is r²SCAN with a share of 1/ε∞ = 0.417 of unscreened exact exchange; the middle-range hybrid HISS; or plain r²SCAN, whose gap is too narrow. The cell has 144 sites, on r²SCAN's lattice, with one mean-value k-point and smooth cutoffs centred on 510 eV (HSE06 and HISS) and 540 eV (DD-r²SCAN and r²SCAN). Each charge's start came from a search of many sites, shapes and spins in r²SCAN and HSE06. HSE06 relaxed those starts. To find two states that a downhill path joins, one charge's structure is then given the other charge and relaxed. Each method relaxed both states at those spins, and followed each along the line through the minima, with closed shells kept unpolarised. Lower electronic states were searched for at both minima's structures, and not at the other points. The points take a looser SCF tolerance than the default, which moved a test's energy by under 0.2 meV. Where the carrier leaves its orbital on the defect, the difference of the two curves is extended as a straight line. Levels have Kumagai and Oba's correction (Phys. Rev. B 89, 195205), and count from that method's own band edges. The ions beyond the cell are added, as a second vibration that a point charge displaces, to the relaxation energies, Huang–Rhys factors, light, barriers and cross-sections. Cross-sections follow Alkauskas, Yan and Van de Walle (Phys. Rev. B 90, 075202), on each method's anharmonic curves. All take HSE06's electron–phonon coupling with the bands within 26 meV of the edge, uncorrected for the cell's charge, and a point charge's Sommerfeld factor at HSE06's harmonic mean mass. That analysis is by our own code. There is no spin–orbit coupling, dispersion term, vibrational entropy or narrowing of the gap by vibrations.", "lab_check": {"result": "This kind missed most of the marks that were set before it was compared with measurements. Only its levels passed. The figures are HSE06's, mostly for Si, Ge and GaN, and no gate oxide or silicon nitride was checked.", "levels": "Passed in HSE06 and DD-r²SCAN, and missed in the other two. 55 of 57 were found, and missed by 0.13 eV on average (10% of the gap), and by up to 0.67. DD-r²SCAN's missed by 0.13, HISS's by 0.18 and r²SCAN's by 0.28. Differences within a host missed by 0.14 eV, which is 90% of their mean size, though those over 0.2 eV had the right sign in 93% of pairs. The only three in oxides (Ga₂O₃ and ZnO) were all about 0.4 eV too shallow (34 to 71% of their depth). HSE06's gaps of GaN and AlN are 8% too narrow, and the other hybrids' 5 to 16% too wide. Oxides' gaps may be further off.", "relaxation_energies": "Missed. 20 were too large by 0.17 eV on average (53% of the measured mean), as an offset and not a factor, and the other hybrids' were larger still. In GaN about 0.07 eV of that comes from how the measured ones are defined. Changes within a host were good to 28%, and those over 0.1 eV had the right sign in 96% of pairs. Ten phonon energies were 37% too low, largely as they leave out the ions beyond the cell.", "light": "Missed. All 16 energies were too low, by 0.45 eV on average (17%; DD-r²SCAN's missed by 12% and HISS's by 11%) and by up to 1.3 in ZnO, though changes over 0.2 eV within a host all had the right sign. Ten widths in GaN were within 11% on average, but their order was unreliable.", "cross_sections": "Missed badly. 30 of 44 got a value. The 16 that release under three times their relaxation energy were off by a median factor of 10, and by up to 10⁵. The other 14 were off by a median factor of about 6,000, and by up to 10¹⁰ or more, nearly all too low, as were all 7 at attractive centres.", "barriers": "Missed. The cross-sections' own had a value for only 11, which missed by 0.02 eV on average, or as much as their size. Of the 16 classical barriers on the curves, 8 were under 0.1 eV, and the rest were 0.12 to 2.3 eV. So a high barrier or a small cross-section here doesn't show that the real capture is slow."}, "known_error": "A random sample, of 69 levels of 25 defects, was repeated in HSE06 in a cell about twice as large, at one k-point. In gaps over 2 eV the levels moved by 0.3% of the gap on average, the relaxation energies by 1.5% of their mean and the barriers by 5% of theirs. In narrower gaps those were 1.3%, 7% and 27%, the last mostly in a few cases. Cross-sections typically moved under twofold, but at worst by over 10⁵ (in Ge). By the later, fuller set of those repeats, about one in nine distances between the minima, and one in seven Huang–Rhys factors, moved by 10% or more. Searching 26 crossings in all coordinates changed their barriers by about 20% of their mean, and lowered 5 by over 0.1 eV. In a small cell, VASP's HSE06 repeated 172 sums of the two relaxation energies to 0.3% of their mean in the wider gaps, and to 0.5% in the narrower. In one more it ended in another electronic state, and was 55% higher. A barrier that rests on an extended curve is rough. Searching 47 defects again, with three times the random moves, found a state that was over 0.1 eV lower at 5 of their 154 stable charges (3%), all in oxides.", "definitions": "Q is the mass-weighted distance along the straight line from the higher charge's minimum (x = 0) to the lower's (x = 1). A charge's relaxation energy is its energy at the other's structure above its own minimum. Its phonon energy is from the cell's curvature along Q about that minimum, and its Huang–Rhys factor counts the phonons in its relaxation. A barrier on the curves is the least classical energy at which the two states meet, with the carrier at its band's edge. Tunnelling or a crossing off the line can make a real activation energy far lower, and a repulsive centre's field adds to it. Marcus's is (released − λ)²/4λ, for the mean relaxation energy λ, where the two are within twofold. A capture is inverted if it releases more than the final charge's relaxation energy. Light's energies are vertical ones, between the level and that band's edge. They're given where they lie in the gap and both charges keep the carrier on the defect, and don't show that it glows. A width is at half height, for a Gaussian. It takes one vibration along the line for all those in the cell, and so is narrower than they would give wherever soft and stiff ones both take part. A cross-section is for direct capture by many phonons alone, into one final structure, and is the coefficient over √(3kT/m), with the density-of-states mass. It leaves out capture through excited or hydrogen-like states, other vibrations, Auger capture and light, so a real one can be far larger. The carrier is taken to be in its band, though many oxides trap holes by themselves. A host's atom between the sites, with an empty site beside it, has sometimes just swung aside by about 1 Å, with its bonds whole. A small v is a vacancy.", "notes_with_values_in_HSE06_unless_they_name_another_method": ["Some of these results are doubtful; see the notes after them."], "band_gap_eV": {"HSE06": 7.82, "DD-r²SCAN": 10.58, "HISS": 8.97, "r²SCAN": 6.61}, "level_above_valence_band_eV": {"HSE06": 7.29, "DD-r²SCAN": 9.39, "HISS": 8.29, "r²SCAN": 6.29}, "distance_between_the_minima_u½Å": {"HSE06": 10.8, "DD-r²SCAN": 10.12, "HISS": 10.62, "r²SCAN": 10.9}, "longest_move_of_an_atom_Å": {"HSE06": 0.86, "DD-r²SCAN": 0.85, "HISS": 0.83, "r²SCAN": 0.93}, "part_of_each_relaxation_energy_from_ions_beyond_the_cell_eV": 0.33, "states": [{"charge": -1, "net_spin_μB": 4, "structure_in_HSE06": "One Re lies on a 4-fold site of Si, with 4 O at 1.95 to 1.97 Å.", "relaxation_energy_eV": {"HSE06": 2.88, "DD-r²SCAN": 2.63, "HISS": 2.99, "r²SCAN": 2.77}, "phonon_energy_meV": {"HSE06": 18, "DD-r²SCAN": 18, "HISS": 18, "r²SCAN": 18}, "Huang_Rhys_factor": {"HSE06": 140.0, "DD-r²SCAN": 130.0, "HISS": 150.0, "r²SCAN": 140.0}}, {"charge": -2, "net_spin_μB": 3, "structure_in_HSE06": "One O lies between the sites, with 2 Si at 1.61 to 1.62 Å. One O lies between the sites, with 1 Si at 1.57 Å and 1 Re at 1.96 Å. One O lies between the sites, with 2 Si at 1.74 to 1.88 Å and 1 Re at 2.04 Å. One Re lies 0.51 Å from a 4-fold site of Si, with 4 O at 1.96 to 2.04 Å and 1 Si at 2.49 Å. A 2-fold site of O is empty, 1.03 Å from the O, 1.53 Å from the O and 3.40 Å from the O. A 2-fold site of O is empty, 3.45 Å from the O, 1.38 Å from the O and 2.82 Å from the O. A 2-fold site of O is empty, 4.25 Å from the O, 2.36 Å from the O and 1.54 Å from the O.", "relaxation_energy_eV": {"HSE06": 1.23, "DD-r²SCAN": 0.95, "HISS": 1.06, "r²SCAN": 1.18}, "phonon_energy_meV": {"HSE06": 24, "DD-r²SCAN": 22, "HISS": 23, "r²SCAN": 23}, "Huang_Rhys_factor": {"HSE06": 41.0, "DD-r²SCAN": 31.0, "HISS": 34.0, "r²SCAN": 40.0}}], "electron_capture": {"reaction": "Re_Si(-1) + e⁻ → Re_Si(-2)", "centre": "repulsive", "energy_released_eV": {"HSE06": 0.53, "DD-r²SCAN": 1.2, "HISS": 0.68, "r²SCAN": 0.31}, "barrier_on_the_curves_eV": {"DD-r²SCAN": 0.04, "HISS": 0.08}, "emitted_light_eV": {"DD-r²SCAN": 0.25}, "absorbed_light_that_frees_the_carrier_eV": {"HSE06": 3.41, "DD-r²SCAN": 3.83, "HISS": 3.67, "r²SCAN": 3.08}, "doubts_on_the_cross_section": "With the coupling at Re_Si(-1) instead, HSE06 gives 2.7e-23 cm². A point charge overstates the repulsion of so heavy or weakly screened a carrier.", "direct_multiphonon_cross_section_at_300_K_cm²": {"HSE06": 4e-22, "DD-r²SCAN": 2.4e-18, "HISS": 1.2e-18, "r²SCAN": "under 1e-24"}, "its_range_among_the_hybrids_in_decades": 3.8, "in_HSE06": {"coupling_eV_per_u½Å": 0.028, "coupling_taken_at": "Re_Si(-2)", "Sommerfeld_factor_at_300_K": 3.5e-05, "coefficient_at_300_K_cm³_per_s": 6.7e-15, "cross_section_cm²": {"150 K": "under 1e-24", "450 K": 3.1e-20}, "its_activation_energy_near_300_K_eV": 0.32}}, "hole_capture": {"reaction": "Re_Si(-2) + h⁺ → Re_Si(-1)", "centre": "attractive", "energy_released_eV": {"HSE06": 7.29, "DD-r²SCAN": 9.39, "HISS": 8.29, "r²SCAN": 6.29}, "barrier_rests_on_an_extended_curve_in": "r²SCAN", "barrier_on_the_curves_eV": {"HSE06": "over 2.5", "DD-r²SCAN": "over 2.5", "HISS": "over 2.5", "r²SCAN": "over 2.5"}, "emitted_light_eV": {"HSE06": 4.41, "DD-r²SCAN": 6.75, "HISS": 5.3, "r²SCAN": 3.52}, "its_width_at_0_K_eV": {"HSE06": 0.59, "DD-r²SCAN": 0.59, "HISS": 0.6, "r²SCAN": 0.58}, "absorbed_light_that_frees_the_carrier_eV": {"DD-r²SCAN": 10.33}, "doubts_on_the_cross_section": "An attractive centre often captures much faster through its hydrogen-like states.", "direct_multiphonon_cross_section_at_300_K_cm²": {"HSE06": "under 1e-24", "DD-r²SCAN": "under 1e-24", "HISS": "under 1e-24", "r²SCAN": "under 1e-24"}, "in_HSE06": {"coupling_eV_per_u½Å": 0.025, "coupling_taken_at": "Re_Si(-1)", "Sommerfeld_factor_at_300_K": 130.0}}, "agreement_between_methods": {"the_level_lies": {"in the gap's upper half": "HSE06, DD-r²SCAN, HISS and r²SCAN"}, "the_lower_barrier_on_the_curves_is": {"the electron's": "HSE06, DD-r²SCAN, HISS and r²SCAN"}, "the_electron's_capture_is": {"not inverted": "HSE06, HISS and r²SCAN", "inverted": "DD-r²SCAN"}, "the_hole's_capture_is": {"inverted": "HSE06, DD-r²SCAN, HISS and r²SCAN"}, "range_of_λ_among_the_hybrids_as_percent_of_its_mean": 14}, "atoms_in_HSE06": {"orbital_that_takes_the_carrier": "By Löwdin's projections at x = 0.5 and one k-point, which can make like atoms differ, it has 79% on Re1 (mostly d) and 6% on Si1 (mostly p), and 1% on the half of the atoms that is furthest from the defect.", "bonds_and_near_distances_that_change_most_Å_from_-1_to_-2": ["Si2–O3 2.971 → 1.877", "Si1–Re1 3.182 → 2.487", "Si2–Si1 2.883 → 2.614", "Si1–O3 1.582 → 1.736", "Si2–O6 1.608 → 1.712", "O3–Re1 1.966 → 2.038"], "columns": "atom | place at x = 0, in Å from the defect's middle | move to x = 1, in Å | moments at x = 0 and 1, in μB | Bader charges likewise", "nearest_atoms": ["Re1 | 0.00 0.00 0.00 | 0.08 -0.22 -0.40 | 3.22 2.46 | 1.89 1.39", "O1 | -1.33 1.28 -0.61 | -0.18 -0.65 -0.53 | 0.15 0.10 | -1.50 -1.51", "O2 | 1.83 -0.38 0.56 | 0.04 0.23 -0.14 | 0.14 0.13 | -1.50 -1.50", "O3 | 0.35 -0.85 -1.74 | 0.41 0.42 -0.57 | 0.15 0.10 | -1.49 -1.54", "O4 | -0.92 -0.14 1.74 | 0.04 -0.23 -0.39 | 0.15 0.10 | -1.49 -1.51", "Si1 | 1.10 -2.22 -1.99 | -0.06 0.16 0.23 | 0.03 0.00 | 3.33 3.09", "O5 | 1.90 -2.88 -0.74 | -0.08 -0.04 0.18 | 0.00 0.00 | -1.68 -1.68", "Si2 | 2.55 -0.38 -3.68 | -0.23 -0.04 0.31 | 0.00 0.01 | 3.35 3.35", "O6 | 3.99 -0.58 -4.36 | -0.21 -0.01 0.13 | 0.00 0.00 | -1.68 -1.67"]}, "curves_in_HSE06": {"columns": "x | Q in u½Å | the cell's energy in eV above its own minimum, of Re_Si(-1) | of Re_Si(-2). Brackets mark a point that the curve leaves out, as one charge's electrons are changing their state there or before it, and a dash one that wasn't obtained.", "points": ["-0.65 | -7.00 | 2.609 | 3.869", "-0.49 | -5.30 | 1.416 | 2.653", "-0.34 | -3.64 | 0.626 | 1.802", "-0.19 | -2.02 | 0.178 | 1.260", "0.00 | 0.00 | 0.000 | 0.900", "0.12 | 1.35 | 0.065 | 0.794", "0.25 | 2.70 | 0.239 | 0.738", "0.38 | 4.05 | 0.492 | 0.684", "0.50 | 5.40 | 0.799 | 0.594", "0.62 | 6.75 | 1.145 | 0.451", "0.75 | 8.10 | 1.531 | 0.266", "0.88 | 9.45 | 1.979 | 0.087", "1.00 | 10.80 | 2.549 | 0.000", "1.17 | 12.64 | 3.723 | 0.288", "1.24 | 13.36 | 4.391 | 0.631", "1.33 | 14.35 | 5.626 | 1.450", "1.41 | 15.26 | 7.152 | 2.660"]}, "host_crystal": {"primitive_cell_Å": ["4.9192 0.0000 0.0000", "-2.4596 4.2602 0.0000", "0.0000 0.0000 5.4160"], "supercell_matrix": [[-2, 1, 0], [-2, -3, 0], [2, 1, 2]], "nearest_image_Å": 13, "means_over_directions_in_r²SCAN": {"optical_permittivity": 2.4, "static_permittivity": 4.5, "mean_longitudinal_optical_phonon_meV": 124}, "masses_of_one_band_and_valley_in_HSE06": {"electron": {"density_of_states": 0.49, "harmonic_mean": 0.49}, "hole": {"density_of_states": 4.2, "harmonic_mean": 3.0}}}, "notes_on_the_results": {"notes_with_values_in_HSE06_unless_they_name_another_method": ["In the search for starts Re_Si(-1) had another spin within 0.1 eV, so its spin is undecided.", "In r²SCAN the search's lowest Re_Si(-1) had a net spin of 2 μB, but that method's values here are at HSE06's spin.", "At the other charge's structure Re_Si(-1) has a lower electronic state than the one whose values are given: by 0.21 eV in HISS (net spin 2 μB) and 0.60 eV in r²SCAN (net spin 2 μB).", "This Re_Si(-2) lies 0.59 eV above the lowest that was found at that charge, and so is metastable. The level between the two charges' lowest states is at 6.71 eV from the valence band's edge.", "In HSE06, DD-r²SCAN, HISS and r²SCAN an atom moves by over 0.6 Å, so one straight vibration describes the change only roughly.", "A level that involves a strongly relaxed state can depend on the cell. "]}, "run_times": ["HSE06 relaxation and search for lower electronic states in our DFT code, 4 runs (144 atoms): 23 to 48 s each on one H200.", "HSE06 in our DFT code: both charges' relaxations, the points of both curves, and the searches for lower electronic states (144 atoms): 197 s on one H200.", "HSE06 relaxation of the perfect supercell, and band edges in the primitive cell, in our DFT code (144 atoms): 15 s on one H200.", "HSE06 electron–phonon couplings with the band edges in our DFT code (144 atoms): 121 s on one H200.", "DD-r²SCAN in our DFT code: both charges' relaxations, the points of both curves, and the searches for lower electronic states (144 atoms): 306 s on one H200.", "DD-r²SCAN relaxation of the perfect supercell, and band edges in the primitive cell, in our DFT code (144 atoms): 14 s on one H200.", "HISS in our DFT code: both charges' relaxations, the points of both curves, and the searches for lower electronic states (144 atoms): 299 s on one H200.", "HISS relaxation of the perfect supercell, and band edges in the primitive cell, in our DFT code (144 atoms): 24 s on one H200.", "r²SCAN in our DFT code: both charges' relaxations, the points of both curves, and the searches for lower electronic states (144 atoms): 656 s on 32 vCPUs (AMD EPYC).", "r²SCAN relaxation of the perfect supercell, and band edges in the primitive cell, in our DFT code (144 atoms): 10 s on 32 vCPUs (AMD EPYC)."]}